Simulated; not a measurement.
{"formula": "CaCoOS", "space_group": "P6_3mc", "property": "Bader charges", "method": {"name": "r²SCAN, with Bader's analysis of the density", "program": "our DFT code", "known_error": "In our tests on over 100 crystals, our DFT code's and VASP's mean charges of an element differed by 0.01 e in the median, and by about 0.3 e at most, in perchlorates, where our DFT code's match a calculation with all the electrons."}, "notes": ["A Bader charge is not an oxidation state: in a salt it's usually smaller, and in an alloy it also counts how the atoms share the space.", "Our own script averages the atoms' charges, and gives any maximum of the density on a bond between two like atoms of a non-metal or metalloid to those atoms.", "The remaining notes are on the crystal's structure and ground state.", "r²SCAN can choose the wrong magnetic order, or give one to a crystal that really has none."], "caution": "The crystal's structure or ground state is in some doubt; see the notes after the results.", "values": {"mean_charges_e": {"Ca": 1.56, "Co": 0.98, "O": -1.38, "S": -1.16}, "mean_basin_volumes_Å3": {"Ca": 12.6, "Co": 12.3, "O": 16.4, "S": 25.2}}, "structure": {"cell": {"a": 3.744, "c": 10.954}, "sites": [["Ca", "2b", "1/3", "2/3", 0], ["Co", "2a", 0, 0, 0.2341], ["O", "2a", 0, 0, 0.0641], ["S", "2b", "1/3", "2/3", 0.307]], "relaxed_in": "r²SCAN", "starting_structure": "a calculated one from the Open Quantum Materials Database"}, "ground_state": {"method": "r²SCAN", "program": "our DFT code", "energy_above_hull_meV_per_atom": 0, "magnetic_order": "antiferromagnetic"}, "notes_on_the_results": {"notes": ["The remaining notes are on the crystal's structure and ground state.", "A non-collinear magnetic order, of which none was calculated, is likely to be lower.", "Without a U, the gap in r²SCAN of a compound with moments on an open d shell can be several times too narrow."]}, "run_times": {"this_property": ["Our DFT code, r²SCAN single point with Bader charges (32 atoms, 144 k-points, spin-polarised): 93 s on 16 vCPUs (Intel Xeon)."]}}